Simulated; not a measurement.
{"formula": "Sc2NiP2", "space_group": "P6_3/mmc", "property": "optical response and colour of a metal", "method": {"name": "r²SCAN", "program": "dft", "known_error": "In our tests on 21 metals, its reflectance near 633 nm missed the measured one by 4 percentage points in the median, but by 19 to 28 in copper, TiN and AuAl₂, and in an earlier test by 38 in VN."}, "notes": ["The spectrum is that of independent particles, without local fields or spin–orbit coupling. The free electrons' damping isn't calculated, but taken as 0.1 eV. The transitions between bands are smeared by 0.1 eV, and their lifetimes, which would smooth peaks and dips, are left out.", "A reflectance is a flat surface's at normal incidence, and the colour is that of its mirror reflection in daylight. They and ε are means over polarisations. The film is free-standing and has that mean ε, and the sunlight is AM1.5G. The sphere is far smaller than the wavelength, and a value for a range is a mean over photon energy. The dip is the lowest clear local minimum from 390 to 750 nm, and its place is only rough.", "The lowest plasmon is taken as the first energy at which ε₁ rises through zero with an ε₂ under 2, or under 5 if that zero is sharp. The strongest peak of energy loss can lie far higher. Over 8 eV ε₁ often grazes zero, so the plasmon can be many eV wide, and another zero could have counted. Its energy hasn't been tested against measurement."], "values": {"unscreened_plasma_energy_of_free_electrons_eV": 2.74, "least_unscreened_plasma_energy_over_polarisations_eV": 1.88, "polarisation_of_plasmon_and_onset": "across c", "lowest_plasmon_eV": 17.78, "interband_onset_eV": null, "reflectance_percent": {"450 nm": 38, "550 nm": 43, "633 nm": 42, "650 nm": 42}, "permittivity_at_633_nm": {"ε1": 5.9, "ε2": 9.9}, "dip_in_reflectance": {"wavelength_nm": 430, "reflectance_percent": 37}, "interband_ε2": {"0.5 eV": 3.8, "0.75 eV": 17, "1 eV": 25, "1.25 eV": 25, "1.5 eV": 15, "2 eV": 9.5, "3 eV": 11, "5 eV": 8.8}, "colour_CIELAB": {"L*": 71, "a*": -2, "b*": 5, "C*": 6}, "sunlight_absorbed_by_an_opaque_piece_percent": 55, "daylight_through_a_10_nm_film_percent": 33, "width_of_hyperbolic_range_eV": 0.18, "absorption_of_a_small_sphere_in_water_um2_per_um3": {"400 to 700 nm": 14, "700 to 1350 nm": 6.5}, "mean_interband_ε2_from_800_to_2500_nm": 19}, "structure": {"cell": {"a": 3.794, "c": 13.083}, "sites": [["Sc", "4f", "1/3", "2/3", 0.6141], ["Ni", "2b", 0, 0, 0.25], ["P", "2a", 0, 0, 0], ["P", "2c", "1/3", "2/3", 0.25]], "relaxed_in": "r²SCAN", "starting_structure": "a calculated one from the Alexandria database"}, "ground_state": {"method": "r²SCAN", "program": "dft", "energy_above_hull_meV_per_atom": 19, "magnetic_order": "none"}, "notes_on_the_results": {"notes": ["The free electrons' plasma energy is 2.74 eV (3.1 across c and 1.9 along c). The plasmon is given for light polarised across c, where the crystal conducts best. That polarisation's ε₁ first rises through zero at 0.64 eV, but with an ε₂ of 12 that is too damped to count as a plasmon. The lowest zero that is sharp, or has little loss, is the plasmon at 17.78 eV.", "Up to 8 eV, the mean ε₂ of the transitions between bands has local peaks of 27 at 1.1 eV and 15 at 2.4 eV. For light polarised across c, the ε₂ of the transitions between bands is already over 1 at 0.3 eV, the lowest energy that is looked at, so no onset is given. A clear window, in which it stays under 1 just above the plasmon, is looked for only where the plasmon lies under 5 eV.", "At 633 nm, by axis, ε is 11 + 8.3i across c and −4.6 + 13i along c. Depending on the polarisation, it reflects 36% across c and 55% along c, a contrast of 20 points by the unrounded values.", "Between 0.5 and 5 eV, a small sphere of it in water absorbs with its most prominent peak at 1.60 eV, where its cross-section for each volume is 11 μm² per μm³ and ε is −2.2 + 15i for the polarisation that absorbs most. By 5 eV that cross-section has risen further, to 45. The sphere's plasmon needs ε₁ near −3.5 and a small ε₂.", "From 0.37 eV to 0.55 eV the crystal is hyperbolic: ε₁ is negative for one polarisation and positive for another, and in both larger in size than ε₂. The loss matters least at 0.44 eV, where ε is −38 + 19i across c and 19 + 5.1i along c. Its lower end is set by the positive ε₁, and just beyond it ε is 6.9 + 9.1i along c. Its upper end is set by the negative ε₁, and just beyond it ε is −9.3 + 11i across c."]}, "run_times": {"this_property": ["r²SCAN single point with independent-particle optics (10 atoms, 576 k-points, 132 bands, k·p interpolation between the k-points): 1.7 min on 4 vCPUs (AMD EPYC)."]}}